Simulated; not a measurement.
{"formula": "Ca2TiO4", "space_group": "I4/mmm", "property": "band gap under pressure", "method": {"name": "r²SCAN, from cells of slightly less and more volume with the shape and atoms relaxed, at 0 K", "program": "dft", "known_error": "In our tests of r²SCAN on nine mostly stiff crystals without moments, the gap's dE/d ln V was on average 1.0 eV from the measured one and its dE/dP 7 meV per GPa, though a soft crystal's error per GPa can be many times that."}, "notes": ["The remaining notes are on the crystal's structure and ground state.", "The gap in r²SCAN is typically 20 to 30% too narrow, by our tests."], "caution": "The crystal's structure or ground state is in some doubt; see the notes after the results.", "structure": {"cell": {"a": 3.817, "c": 11.887}, "sites": [["Ca", "4e", 0, 0, 0.3538], ["Ti", "2a", 0, 0, 0], ["O", "4c", 0, 0.5, 0], ["O", "4e", 0, 0, 0.1657]], "relaxed_in": "r²SCAN", "starting_structure": "a calculated one from the Materials Project"}, "values": {"gap_slope_with_pressure_meV_per_GPa": 10.2, "gap_slope_with_log_volume_eV": -1.57, "least_direct_gap_slope_with_log_volume_eV": -1.31, "hydrostatic_bulk_modulus_GPa": 155}, "ground_state": {"method": "r²SCAN", "program": "dft", "energy_above_hull_meV_per_atom": 43, "band_gap_eV": 2.35, "magnetic_order": "none"}, "notes_on_the_results": {"notes": ["With 2% less and more volume (steps of 0.02 in ln V), and the shape and atoms relaxed, the pressure changes by +3.24 and −2.96 GPa, which is a bulk modulus of 155 GPa. Each 1% of volume changes a by 0.35% and c by 0.31%.", "The r²SCAN gap changes by +31 meV when squeezed and by −32 meV when stretched, so dE/d ln V is −1.57 eV and dE/dP is 10.2 meV per GPa.", "The least direct gap changes by +26 meV when squeezed and by −27 meV when stretched, so its dE/d ln V is −1.31 eV and its dE/dP is 8.5 meV per GPa.", "The remaining notes are on the crystal's structure and ground state.", "The crystal lies 43 meV per atom above another structure of this formula, one built by analogy with a form of Ca₂GeO₄, in space group Pnma."]}, "run_times": {"this_property": ["r²SCAN relaxation in a fixed cell, 5 runs (7 atoms, 512 k-points): from 9 s (1 step) to 12 s (4 steps) on 4 vCPUs (AMD EPYC), summing to 54 s.", "r²SCAN single point with band energies, 3 runs (7 atoms, 100 k-points, bands at 49 k-points): 6 s each on 4 vCPUs (AMD EPYC), summing to 18 s.", "Together these used 4.8 vCPU-minutes."]}}